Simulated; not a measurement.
{"formula": "Rb2TlZn2F7", "space_group": "I4/mmm", "property": "band gap", "method": {"name": "HSE06, without phonons or spin–orbit coupling, but for the values that name the coupling", "program": "dft"}, "notes": ["The change that spin–orbit coupling makes to the gap is from HSE06 made self-consistent with it.", "In our tests on five halides of Tl or Pb, HSE06's gap with the coupling was 0.4 to 1.0 eV narrower than the measured one.", "Coordinates of k are in the reciprocal axes of the conventional cell."], "structure": {"cell": {"a": 4.128, "c": 21.912}, "sites": [["Rb", "4e", 0, 0, 0.1852], ["Tl", "2a", 0, 0, 0], ["Zn", "4e", 0, 0, 0.4061], ["F", "2b", 0, 0, 0.5], ["F", "4e", 0, 0, 0.3144], ["F", "8g", 0, 0.5, 0.0943]], "relaxed_in": "r²SCAN", "starting_structure": "a calculated one from the Alexandria database"}, "values": {"band_gap_eV": 5.46, "gap_type": "indirect", "valence_top_at": "zone-boundary point k = (0.5, 0, 0.5)", "conduction_bottom_at": "zone-boundary point k = (0, 0, 1)", "least_direct_gap_eV": 5.84, "least_direct_gap_at": "zone-boundary point k = (0.5, 0, 0.5)", "band_gap_with_spin_orbit_eV": 5.39, "least_direct_gap_with_spin_orbit_eV": 5.6}, "ground_state": {"method": "r²SCAN", "program": "dft", "energy_above_hull_meV_per_atom": 17, "band_gap_eV": 4.69, "band_gap_with_spin_orbit_eV": 4.61, "magnetic_order": "none"}, "notes_on_the_results": {"on_the_method": {"known_error": "In our tests on ten ionic halides to which it gave 4 to 6 eV, HSE06 was 1.1 to 2.6 eV narrower than the measured band gap."}}, "run_times": {"this_property": ["HSE06 single point with band energies, 2 runs (12 atoms, 25 k-points): 11 s (bands at 3 k-points) and 13 s (bands at 2 k-points) on 16 vCPUs (Intel Xeon).", "HSE06+SOC single point with band energies (12 atoms, 25 k-points, bands at 2 k-points): 51 s on 16 vCPUs (Intel Xeon).", "Together these used 20 vCPU-minutes."]}}